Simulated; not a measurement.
{"formula": "Li(O2)4", "space_group": "R-3m", "property": "magnetocrystalline anisotropy and orbital moments", "method": {"name": "r²SCAN with spin–orbit coupling, by second variation with a local stand-in for r²SCAN's exchange–correlation kernel in the spins' response", "program": "dft", "known_error": "Our tests hardly cover such a crystal, and so don't give its error."}, "notes": ["These values belong to the calculated collinear order, which may well not be the real one, and another order would have others.", "Orbital moments are means over a site's atoms, within atomic spheres, in second variation, and positive where parallel to the atom's spin.", "The finest k-mesh has 1,200 points, with 68 empty bands and a smearing of 0.05 eV.", "The anisotropy is for 0 K, and includes the dipolar energy. We haven't tested the orbital moments against measurements.", "The remaining notes are on the crystal's structure and ground state.", "r²SCAN+rVV10 can give a metal moments that are too large, or that the real one lacks, and can choose the wrong order."], "caution": "Some of these results are doubtful; see the notes after them.", "structure": {"cell": {"a": 5.662, "c": 11.282}, "sites": [["Li", "3a", 0, 0, 0], ["O", "6c", 0, 0, 0.4467], ["O", "18h", 0.1653, 0.8347, 0.7784]], "relaxed_in": "r²SCAN+rVV10", "starting_structure": "a calculated one from the Alexandria database"}, "values": {"anisotropy_constant_MJ_per_m3": -0.31, "anisotropy_energy_meV_per_magnetic_atom": -0.025, "easy_plane_at_right_angles_to": "c", "direction_is_clear_of_the_known_error": false, "spin_magnetisation_T": 0.33, "orbital_moments_μB": {"spins along c": {"O2": 0.002}, "spins along [1 −1 0]": {"O2": 0.001}}}, "ground_state": {"method": "r²SCAN+rVV10", "program": "dft", "energy_above_hull_meV_per_atom": 43, "magnetic_order": "ferrimagnetic"}, "notes_on_the_results": {"notes": ["In the calculated order, spins are parallel out to 2.81 Å, and opposed in all of the O1–O2 pairs at 2.83 Å and in none of the O2–O2 pairs at 2.85 Å. An element's sites are numbered as they come in the structure. The real crystal's pattern can be another.", "These values may be far off, even in sign, since it is an insulator in which O's moment isn't that of a d shell.", "Spin–orbit coupling is added to the collinear state by second variation. In r²SCAN the spin moments within atomic spheres are O2 0.49, O1 −0.53 μB. Without spin–orbit coupling, and on a rough k-mesh, the gap is about 0.4 eV, though the ground state's bands touch or overlap between its points.", "The spins come out lying in the plane at right angles to c. Along c they cost 0.0252 meV per magnetic atom more, so K = −0.309 MJ/m³, to within about 0.002 from the k-points and their smearing. K is less than semilocal functionals usually miss by in an insulator, so which direction is easier isn't settled.", "In meV per magnetic atom, the energy along [1 −1 0] less that along c is made of −0.0388 from spin–orbit coupling in second variation and +0.0136 from the dipolar fields of every atom's moment, an anion's too (without a sample's shape). Half the change in each element's spin–orbit energy is Li +0.0000, O −0.0387. That splits what two elements cause together equally between them, and would add up to the first part if second order were exact.", "The anisotropy field 2|K|/M would be 2.32 T, but no field, magnetic hardness or energy product is given as a value, since K's sign isn't settled.", "The remaining notes are on the crystal's structure and ground state.", "The crystal's relaxation moved far from the starting structure.", "The crystal's relaxation began in space group C2/m with 9 atoms in the primitive cell, and ended within 0.03 Å of the higher symmetry of space group R-3m.", "The crystal's strongest bonds, judged by their lengths, formed chains before its relaxation, and now form a three-dimensional network.", "Learned potentials relaxed some other structures of this formula and put them higher, and DFT didn't calculate them, so one may still be lower.", "The crystal's O₂ or O₃ groups have unpaired electrons, which r²SCAN+rVV10 spreads into a band. The superoxides of K, Rb and Cs are really insulators (Kováčik et al., 2012, arXiv:1206.1423), and this crystal may well be one too."]}, "run_times": {"this_property": ["r²SCAN single point with force-theorem magnetic anisotropy (9 atoms, 150 k-points, spin-polarised): 55 s on 4 vCPUs (AMD EPYC).", "r²SCAN single point with force-theorem magnetic anisotropy (9 atoms, 150 k-points, 1,200-point k-mesh for the non-self-consistent bands, spin-polarised): 59 s on 16 vCPUs (AMD EPYC).", "pymatgen, Ewald sums of magnetic dipoles: 1 s on 4 vCPUs (AMD EPYC).", "Together these used 19 vCPU-minutes."]}}